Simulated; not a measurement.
{"formula": "YMg5Pd2", "space_group": "Immm", "property": "orbital make-up of the electronic states", "method": {"name": "r²SCAN, with Löwdin's projections of the states", "program": "our DFT code", "known_error": "In our tests on 61 crystals, our DFT code and VASP agreed within 0.05 eV on a centre and 1 point on a share nine times in ten, but another choice of orbitals often changes a share by 10 to 60% of itself, and typically moves a centre by 0.1 eV, or by 0.3 for an early metal's d and 0.7 for a metal's p."}, "notes": ["Our DFT code projects the states on free atoms' orbitals, made orthogonal by Löwdin's method, and our own script averages over energy, so counts and shares are approximate.", "A shell's centre is the mean energy of the middle 80% of its filled states, over all its element's atoms, and its marks are the means around their 10% and 90% points. Its count includes its share of the bonds, so a formally empty shell has one too.", "Energies are from the Fermi level, and states are counted down to −12 eV, or −17 for Y 4d. A shell may have gaps between its marks, so its centre is a mean and needn't be a level. Weight in a distant band can pull a mark far out, and the centre too.", "Densities of states are of both spins, and are converged to about 5%, except beside narrow peaks and in dips. Those at the Fermi level are averaged over about 0.1 eV, so beside a steep edge they take in its tail.", "The d shell of Y is wide enough to take in part of the neighbours' states, so its weight in the filled states and at the Fermi level can be too high."], "caution": "Some of these results are doubtful; see the notes after them.", "structure": {"cell": {"a": 4.125, "b": 8.294, "c": 9.848}, "sites": [["Y", "2a", 0, 0, 0], ["Mg", "2d", 0.5, 0, 0.5], ["Mg", "8l", 0, 0.1848, 0.3392], ["Pd", "4j", 0.5, 0, 0.2257]], "relaxed_in": "r²SCAN", "starting_structure": "a calculated one from the Alexandria database"}, "values": {"filled_shells": {"Y 4d": {"electrons_per_atom": 2.1, "centre_eV": -1.84, "lower_mark_eV": -4.0, "upper_mark_eV": -0.2}, "Pd 4d": {"electrons_per_atom": 9.6, "centre_eV": -3.4, "lower_mark_eV": -4.0, "upper_mark_eV": -2.7}}, "states_at_the_fermi_level_per_eV_per_atom": 0.46, "mean_states_per_eV_per_atom_in_ranges_from_the_fermi_level": {"−1.5 to 0 eV": 0.4, "−0.3 to 0 eV": 0.47, "0 to 0.3 eV": 0.5, "0 to 1.5 eV": 0.48}, "shares_at_the_fermi_level_percent": {"Y 4d": 29, "Pd 4d": 6, "the rest": 64}, "states_at_the_fermi_level_per_eV_per_atom_of_its_element": {"Y 4d": 1.08, "Pd 4d": 0.12}}, "ground_state": {"method": "r²SCAN", "program": "our DFT code", "energy_above_hull_meV_per_atom": 48, "magnetic_order": "none"}, "notes_on_the_results": {"notes": ["Within 1.5 eV of the Fermi level the density of states, per eV and atom and averaged over about 0.1 eV, is highest (0.53) at +0.45 eV. Within 1.5 eV of the Fermi level it is lowest (0.30) at −1.30 eV.", "The rest of the states lies in shells that aren't named, such as most elements' outer s, or in no orbital, as between the atoms. At the Fermi level it is so large that the named shells are a poor description. Most metals' empty p shells aren't projected on, so their neighbours' counts and shares take in part of that weight."]}, "run_times": {"this_property": ["Our DFT code, r²SCAN single point with density of states (8 atoms, 10×10×10 k-mesh, 18×18×18 k-mesh for the density of states): 47 s on 16 vCPUs (AMD EPYC)."]}}